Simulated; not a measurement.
{"material": "Be₄B on ZnO(10-10)", "family": "contacts to zinc oxide and gallium oxide", "design": {"semiconductor": "ZnO", "face": "(10-10)", "contact": "Be4B"}, "name": "Be₄B on ZnO(10-10)", "semiconductor": "ZnO", "semiconductor_face": "(10-10)", "contact": "Be4B", "contact_structure": "relaxed from COD 1511458", "contact_space_group": "P4/nmm", "spin": "none, so any magnetic order is left out", "terminating_element": null, "segregated_element": null, "method": "Periodic cells of alternating semiconductor and contact, each with two interfaces and its own orientation of the contact, which takes the strain. The learned potential PET-MAD chose each cell's endings and arrangement. Our DFT code then relaxed all but the semiconductor's middle in r²SCAN (PAW, 480 eV). A barrier joins r²SCAN's Fermi level to the bulk's HSE06 band edges through the electrostatic potential in that middle, with spin–orbit coupling in the valence edge. It and the interface energy are means of the cell's two interfaces. The interface energy is against the bulk semiconductor and the strained contact, whose strain energy is the learned potential's, at the chemical potentials given, which are in the middle of any range that is left free, and against the pure element for any added atoms. That with no reservoir has each cell at the potentials that favour it least, of those that the two crystals allow. A relaxation has settled once its forces are under 0.12 eV/Å and the next step promises under 0.03 eV, or once they are under 0.35 eV/Å and two steps have gained under 0.03 eV.", "check_against_measurements": {"summary": "This method failed its comparison with measurements on such contacts. Against published electron barriers of 28 contacts on ZnO and β-Ga₂O₃, it was 0.57 eV off (root mean square), and 0.28 eV too low on average. The difference between two contacts was 0.75 eV off, which is worse than the 0.25 eV of predicting none, as it makes barriers vary with the metal far more than measured ones do. Compounds and interface energies are unchecked. That comparison came before the search was made to favour stoichiometric faces, and a rerun of most of its cases was still worse than predicting none. The calculated gaps of ZnO and β-Ga₂O₃ are only 2.50 and 4.19 eV, against a measured 3.35 (as quoted in Allen's thesis, University of Canterbury, 2008) and 4.88 (as quoted by Mock et al., Physical Review B 96, 245205, 2017), so hole barriers are probably too low. So these values are this method's, and aren't known to be a real contact's.", "properties": {}}, "notes": ["every interface is clean and at 0 K; the search lets the outer 3 to 4 Å of each crystal mix, which for a reactive metal can take up most or all of the contact, as that may be only 11 Å thick", "the search is short and can miss the lowest arrangement, and the barriers have no image lowering or band bending", "the k-mesh is shifted to leave out the zone's centre, so states at a band's very edge aren't sampled; a negative barrier means that the Fermi level lies in the band, and its size is rough", "VASP supplied the band edges' small steps from the k-mesh to the true extrema, and the spin–orbit shift", "in choosing the cells, any more or less O than a stoichiometric face has was priced at whichever end of the semiconductor's range of chemical potentials favours it least"], "caution": "Some of these results are doubtful; see the notes after them.", "electron_barrier_eV": -0.35, "hole_barrier_eV": 2.85, "hse06_band_gap_eV": 2.5, "interface_energy_J_per_m2": -1.93, "interface_energy_with_no_reservoir_J_per_m2": -0.57, "values_are": "means over the cells", "cells_without_a_result": 0, "barrier_standard_error_eV": 0.33, "barrier_standard_error_is": "from the difference between a cell's two interfaces", "chemical_potentials_against_the_elements_eV": {"Zn": -1.64, "O": -1.64, "Be": -0.01, "B": -0.04}, "cells": [{"contact_face": "(001)", "contact_strains_percent": [4.0, -3.3], "area_angstrom2": 67.7, "formula": "B30Be117O71Zn64", "electron_barrier_eV": -0.35, "hole_barrier_eV": 2.85, "interface_energy_J_per_m2": -1.93, "rough_electron_barriers_at_the_semiconductors_upper_and_lower_faces_from_the_field_in_its_middle_eV": [-0.02, -0.68], "k_mesh": [4, 4, 1], "largest_force_eV_per_angstrom": 0.105, "relaxation_settled": true, "thickest_mixed_layer_angstrom": 1.9, "contact_atoms": 147, "contact_atoms_over_3.6_angstrom_from_the_semiconductors": 93, "structure_from_the_learned_potential": {"lattice_angstrom": [[6.478, 0.0, 0.0], [0.0, 10.451, 0.0], [3.131, -5.007, 40.82]], "species": ["Be", "Be", "Be", "Be", "Be", "Be", "Be", "Be", "Be", "Be", "Be", "Be", "B", "B", "B", "B", "B", "B", "Be", "Be", "Be", "Be", "Be", "Be", "Be", "Be", "Be", "O", "O", "O", "O", "O", "O", "Be", "Be", "Zn", "O", "O", "O", "Zn", "Zn", "O", "Zn", "O", "Zn", "O", "Zn", "Zn", "Zn", "O", "O", "O", "O", "O", "O", "Zn", "Zn", "Zn", "Zn", "Zn", "O", "Zn", "O", "Zn", "O", "Zn", "O", "Zn", "O", "Zn", "O", "Zn", "O", "Zn", "O", "Zn", "O", "Zn", "O", "Zn", "O", "Zn", "O", "Zn", "O", "Zn", "O", "Zn", "O", "Zn", "O", "Zn", "O", "Zn", "O", "Zn", "O", "Zn", "O", "Zn", "O", "Zn", "O", "Zn", "O", "Zn", "O", "Zn", "O", "Zn", "O", "Zn", "O", "Zn", "O", "Zn", "O", "Zn", "O", "Zn", "O", "Zn", "O", "Zn", "Zn", "Zn", "Zn", "O", "O", "O", "O", "O", "O", "Zn", "Zn", "Zn", "Zn", "O", "O", "Zn", "Zn", "O", "O", "Zn", "O", "Zn", "O", "O", "O", "Zn", "Zn", "Zn", "Zn", "O", "O", "Zn", "Zn", "Be", "O", "O", "O", "Zn", "O", "Be", "O", "Be", "Be", "Be", "Be", "Be", "Be", "Be", "Be", "Zn", "B", "B", "B", "B", "B", "B", "Be", "Be", "Be", "Be", "Be", "Be", "Be", "Be", "Be", "Be", "Be", "Be", "B", "B", "B", "B", "B", "B", "Be", "Be", "Be", "Be", "Be", "Be", "Be", "Be", "Be", "Be", "Be", "Be", "Be", "Be", "Be", "Be", "Be", "Be", "Be", "Be", "Be", "Be", "Be", "Be", "Be", "Be", "Be", "Be", "Be", "Be", "Be", "Be", "Be", "Be", "Be", "Be", "B", "B", "B", "B", "B", "B", "Be", "Be", "Be", "Be", "Be", "Be", "Be", "Be", "Be", "Be", "Be", "Be", "B", "B", "B", "B", "B", "B", "Be", "Be", "Be", "Be", "Be", "Be", "Be", "Be", "Be", "Be", "Be", "Be", "Be", "Be", "Be", "Be", "Be", "Be", "Be", "Be", "Be", "Be", "Be", "Be"], "cartesian_positions_angstrom": [[1.598, 3.432, -13.404], [4.854, 3.449, -13.376], [4.846, 6.837, -13.349], [1.59, 10.287, -13.41], [1.616, 6.849, -13.294], [3.25, 1.718, -13.301], [6.378, 1.721, -13.226], [3.22, 5.195, -13.246], [0.018, 5.19, -13.224], [6.492, 8.648, -13.161], [3.208, 8.686, -13.135], [4.811, 10.438, -12.937], [3.22, 3.431, -12.676], [-0.004, 3.462, -12.538], [0.052, 10.45, -12.436], [3.097, 10.5, -12.408], [6.46, 6.905, -12.376], [3.249, 6.933, -12.368], [1.534, 1.097, -11.772], [4.868, 7.756, -11.584], [1.661, 7.838, -11.538], [1.665, 3.425, -11.361], [4.759, 3.304, -11.325], [6.073, 5.445, -10.825], [5.935, 9.875, -10.673], [3.668, 0.76, -10.654], [3.498, 5.406, -10.548], [1.547, 2.056, -10.507], [4.821, 4.646, -10.486], [4.56, 2.032, -10.316], [2.19, 4.44, -10.302], [5.057, 8.595, -10.287], [1.606, 8.507, -10.148], [1.631, 10.026, -9.743], [1.743, 5.633, -9.496], [6.343, 2.073, -9.427], [0.259, 5.913, -9.395], [0.166, 0.056, -9.387], [3.032, 0.103, -9.358], [3.013, 2.79, -9.308], [3.413, 8.217, -9.236], [3.111, 6.277, -9.176], [0.007, 7.808, -9.147], [6.456, 3.079, -7.726], [6.442, 5.06, -7.528], [3.211, 3.269, -7.493], [3.287, 5.263, -7.411], [3.237, 10.456, -7.358], [6.46, 10.339, -7.342], [0.008, 8.385, -7.346], [3.267, 8.482, -7.321], [1.576, 5.759, -6.591], [4.923, 5.783, -6.553], [4.868, 0.648, -6.558], [1.59, 0.638, -6.544], [4.86, 2.62, -6.58], [1.563, 2.611, -6.56], [1.655, 7.74, -6.465], [4.86, 7.761, -6.432], [4.858, 0.016, -4.63], [4.861, 8.492, -4.647], [4.864, 5.202, -4.618], [4.863, 3.228, -4.734], [1.619, -0.0, -4.629], [1.62, 8.472, -4.669], [1.613, 5.215, -4.646], [1.611, 3.235, -4.723], [3.239, 7.846, -3.74], [3.239, 5.866, -3.74], [3.239, 2.62, -3.74], [3.239, 0.64, -3.74], [6.478, 7.846, -3.74], [6.478, 5.866, -3.74], [6.478, 2.62, -3.74], [6.478, 0.64, -3.74], [6.478, 0.008, -1.87], [6.478, 8.479, -1.87], [6.478, 5.233, -1.87], [6.478, 3.253, -1.87], [3.239, 0.008, -1.87], [3.239, 8.479, -1.87], [3.239, 5.233, -1.87], [3.239, 3.253, -1.87], [4.858, 7.846, -0.935], [4.858, 5.866, -0.935], [4.858, 2.62, -0.935], [4.858, 0.64, -0.935], [1.619, 7.846, -0.935], [1.619, 5.866, -0.935], [1.619, 2.62, -0.935], [1.619, 0.64, -0.935], [1.619, 0.008, 0.935], [1.619, 8.479, 0.935], [1.619, 5.233, 0.935], [1.619, 3.253, 0.935], [4.858, 0.008, 0.935], [4.858, 8.479, 0.935], [4.858, 5.233, 0.935], [4.858, 3.253, 0.935], [6.478, 7.846, 1.87], [6.478, 5.866, 1.87], [6.478, 2.62, 1.87], [6.478, 0.64, 1.87], [3.239, 7.846, 1.87], [3.239, 5.866, 1.87], [3.239, 2.62, 1.87], [3.239, 0.64, 1.87], [3.239, 0.008, 3.74], [3.239, 8.479, 3.74], [3.239, 5.233, 3.74], [3.239, 3.253, 3.74], [6.478, 0.008, 3.74], [6.478, 8.479, 3.74], [6.478, 5.233, 3.74], [6.478, 3.253, 3.74], [1.618, 7.828, 4.646], [1.621, 5.851, 4.718], [1.619, 2.631, 4.649], [1.618, 0.652, 4.638], [4.859, 7.835, 4.659], [4.86, 5.857, 4.714], [4.858, 2.623, 4.644], [4.858, 0.643, 4.649], [1.609, 10.419, 6.447], [4.849, 10.415, 6.465], [4.881, 5.221, 6.569], [1.634, 5.219, 6.576], [4.865, 3.247, 6.53], [1.62, 3.246, 6.54], [1.6, 8.438, 6.559], [4.853, 8.433, 6.585], [3.225, 0.613, 7.361], [6.474, 0.606, 7.371], [3.247, 2.595, 7.408], [-0.0, 2.589, 7.412], [3.213, 7.79, 7.447], [6.477, 7.788, 7.477], [3.264, 5.824, 7.57], [0.018, 5.823, 7.586], [3.178, 10.37, 9.156], [0.006, 10.339, 9.158], [3.262, 3.229, 9.301], [6.456, 3.236, 9.309], [3.299, 5.193, 9.42], [3.126, 8.394, 9.387], [0.06, 5.198, 9.444], [6.479, 8.366, 9.448], [4.838, 0.58, 9.967], [1.589, 0.665, 10.01], [1.612, 2.646, 10.132], [4.872, 2.575, 10.175], [4.772, 7.824, 10.178], [1.593, 7.646, 10.385], [4.926, 5.802, 10.473], [1.698, 5.66, 10.48], [4.824, 0.053, 11.775], [1.508, 0.216, 11.837], [5.062, 6.152, 11.984], [4.579, 2.824, 12.122], [1.74, 3.004, 12.122], [4.45, 7.59, 12.272], [1.949, 5.099, 12.414], [1.633, 7.755, 12.413], [3.142, 2.563, 12.6], [6.357, 5.846, 12.871], [3.058, 7.343, 13.138], [0.383, 7.31, 13.298], [4.928, 1.806, 13.349], [1.6, 9.058, 13.429], [4.771, 8.71, 13.43], [1.316, 2.253, 13.476], [3.239, 0.131, 13.487], [6.369, 0.1, 13.504], [4.638, 4.103, 13.868], [3.051, 5.523, 14.216], [6.315, 5.453, 14.379], [3.126, 1.857, 14.402], [6.398, 8.858, 14.448], [3.166, 8.968, 14.503], [6.362, 1.755, 14.518], [6.435, 3.586, 15.378], [3.105, 7.208, 15.433], [1.482, 5.402, 15.452], [3.008, 3.651, 15.462], [1.504, 1.839, 15.539], [4.739, 1.899, 15.534], [4.64, 5.594, 15.5], [6.347, 7.149, 15.534], [4.761, 8.918, 15.56], [1.528, 8.869, 15.562], [3.138, 0.175, 15.597], [6.373, 0.124, 15.62], [1.491, 3.672, 16.736], [1.508, 0.172, 16.835], [1.494, 7.139, 16.775], [4.718, 3.672, 16.734], [4.746, 0.177, 16.839], [4.732, 7.155, 16.772], [6.344, 3.664, 17.614], [6.362, 0.179, 17.733], [6.354, 7.159, 17.683], [3.109, 3.658, 17.647], [3.124, 0.172, 17.725], [3.113, 7.147, 17.658], [1.494, 5.407, 17.646], [1.497, 1.93, 17.7], [1.496, 8.879, 17.719], [4.739, 5.4, 17.646], [4.732, 1.933, 17.691], [4.734, 8.879, 17.722], [1.484, 3.681, 18.911], [1.504, 0.182, 18.942], [1.503, 7.13, 18.925], [4.739, 3.677, 18.916], [4.737, 0.184, 18.941], [4.727, 7.123, 18.924], [6.35, 5.396, 19.185], [6.35, 1.947, 19.199], [6.354, 8.878, 19.213], [3.118, 5.398, 19.186], [3.118, 1.937, 19.199], [3.115, 8.873, 19.214], [6.354, 3.672, 20.445], [6.354, 0.184, 20.424], [6.355, 7.132, 20.436], [3.114, 3.67, 20.439], [3.117, 0.181, 20.426], [3.114, 7.131, 20.437], [1.494, 5.401, 20.433], [1.494, 1.922, 20.43], [1.497, 8.886, 20.438], [4.734, 5.397, 20.442], [4.734, 1.924, 20.432], [4.734, 8.882, 20.436], [6.352, 5.401, 21.386], [6.353, 1.928, 21.374], [6.353, 8.882, 21.373], [3.116, 5.397, 21.384], [3.115, 1.928, 21.372], [3.116, 8.881, 21.375], [1.496, 5.402, 22.553], [1.495, 1.932, 22.554], [1.496, 8.882, 22.552], [4.733, 5.402, 22.576], [4.733, 1.924, 22.549], [4.734, 8.89, 22.554], [6.351, 3.663, 22.603], [6.357, 0.188, 22.585], [6.349, 7.133, 22.598], [3.116, 3.663, 22.605], [3.112, 0.186, 22.583], [3.118, 7.135, 22.589], [1.495, 3.653, 23.76], [1.497, 0.194, 23.756], [1.495, 7.139, 23.754], [4.733, 3.663, 23.797], [4.736, 0.186, 23.753], [4.73, 7.12, 23.782], [6.367, 3.665, 24.72], [6.356, 0.159, 24.7], [6.358, 7.133, 24.72], [3.098, 3.664, 24.731], [3.117, 0.175, 24.691], [3.102, 7.124, 24.698], [1.494, 5.385, 24.702], [1.499, 1.933, 24.726], [1.494, 8.891, 24.707], [4.73, 5.379, 24.777], [4.739, 1.916, 24.701], [4.737, 8.887, 24.71], [1.488, 3.669, 26.016], [1.506, 0.186, 25.939], [1.503, 7.128, 25.938], [4.741, 3.594, 25.97], [4.733, 0.192, 25.938], [4.711, 7.138, 25.924], [6.438, 5.4, 26.302], [6.353, 1.92, 26.244], [6.36, 8.879, 26.189], [3.002, 5.387, 26.312], [3.13, 1.898, 26.244], [3.114, 8.887, 26.208]]}, "structure_relaxed_in_r2scan": {"lattice_angstrom": [[6.478, 0.0, 0.0], [0.0, 10.451, 0.0], [3.138, -4.99, 40.889]], "species": ["Be", "Be", "Be", "Be", "Be", "Be", "Be", "Be", "Be", "Be", "Be", "Be", "B", "B", "B", "B", "B", "B", "Be", "Be", "Be", "Be", "Be", "Be", "Be", "Be", "Be", "O", "O", "O", "O", "O", "O", "Be", "Be", "Zn", "O", "O", "O", "Zn", "Zn", "O", "Zn", "O", "Zn", "O", "Zn", "Zn", "Zn", "O", "O", "O", "O", "O", "O", "Zn", "Zn", "Zn", "Zn", "Zn", "O", "Zn", "O", "Zn", "O", "Zn", "O", "Zn", "O", "Zn", "O", "Zn", "O", "Zn", "O", "Zn", "O", "Zn", "O", "Zn", "O", "Zn", "O", "Zn", "O", "Zn", "O", "Zn", "O", "Zn", "O", "Zn", "O", "Zn", "O", "Zn", "O", "Zn", "O", "Zn", "O", "Zn", "O", "Zn", "O", "Zn", "O", "Zn", "O", "Zn", "O", "Zn", "O", "Zn", "O", "Zn", "O", "Zn", "O", "Zn", "O", "Zn", "O", "Zn", "Zn", "Zn", "Zn", "O", "O", "O", "O", "O", "O", "Zn", "Zn", "Zn", "Zn", "O", "O", "Zn", "Zn", "O", "O", "Zn", "O", "Zn", "O", "O", "O", "Zn", "Zn", "Zn", "Zn", "O", "O", "Zn", "Zn", "Be", "O", "O", "O", "Zn", "O", "Be", "O", "Be", "Be", "Be", "Be", "Be", "Be", "Be", "Be", "Zn", "B", "B", "B", "B", "B", "B", "Be", "Be", "Be", "Be", "Be", "Be", "Be", "Be", "Be", "Be", "Be", "Be", "B", "B", "B", "B", "B", "B", "Be", "Be", "Be", "Be", "Be", "Be", "Be", "Be", "Be", "Be", "Be", "Be", "Be", "Be", "Be", "Be", "Be", "Be", "Be", "Be", "Be", "Be", "Be", "Be", "Be", "Be", "Be", "Be", "Be", "Be", "Be", "Be", "Be", "Be", "Be", "Be", "B", "B", "B", "B", "B", "B", "Be", "Be", "Be", "Be", "Be", "Be", "Be", "Be", "Be", "Be", "Be", "Be", "B", "B", "B", "B", "B", "B", "Be", "Be", "Be", "Be", "Be", "Be", "Be", "Be", "Be", "Be", "Be", "Be", "Be", "Be", "Be", "Be", "Be", "Be", "Be", "Be", "Be", "Be", "Be", "Be"], "cartesian_positions_angstrom": [[1.604, 3.419, -13.438], [4.848, 3.437, -13.41], [4.843, 6.836, -13.365], [1.585, 10.258, -13.425], [1.618, 6.834, -13.304], [3.253, 1.716, -13.369], [6.377, 1.69, -13.323], [3.203, 5.189, -13.295], [0.035, 5.168, -13.268], [6.478, 8.626, -13.175], [3.212, 8.682, -13.142], [4.803, 10.462, -12.99], [3.223, 3.428, -12.7], [-0.008, 3.421, -12.59], [0.04, 10.437, -12.474], [3.099, 10.511, -12.444], [6.463, 6.882, -12.352], [3.247, 6.922, -12.351], [1.518, 1.147, -11.818], [4.869, 7.687, -11.56], [1.652, 7.766, -11.525], [1.654, 3.453, -11.388], [4.777, 3.328, -11.349], [6.064, 5.531, -10.792], [5.939, 9.863, -10.698], [3.654, 0.766, -10.671], [3.501, 5.43, -10.55], [1.538, 2.077, -10.541], [4.834, 4.676, -10.518], [4.549, 2.047, -10.343], [2.188, 4.461, -10.326], [5.063, 8.587, -10.298], [1.61, 8.506, -10.17], [1.634, 10.016, -9.755], [1.749, 5.632, -9.486], [6.338, 2.078, -9.443], [0.27, 5.923, -9.37], [0.173, 0.057, -9.412], [3.025, 0.112, -9.376], [3.008, 2.805, -9.328], [3.414, 8.22, -9.247], [3.116, 6.273, -9.167], [0.017, 7.826, -9.143], [6.458, 3.08, -7.737], [6.441, 5.058, -7.523], [3.206, 3.263, -7.507], [3.292, 5.258, -7.409], [3.241, 10.471, -7.379], [6.463, 10.348, -7.362], [0.013, 8.393, -7.338], [3.27, 8.495, -7.328], [1.579, 5.764, -6.587], [4.925, 5.79, -6.548], [4.872, 0.649, -6.564], [1.592, 0.641, -6.549], [4.863, 2.621, -6.586], [1.561, 2.614, -6.56], [1.663, 7.743, -6.466], [4.859, 7.767, -6.433], [4.858, 0.018, -4.644], [4.86, 8.494, -4.64], [4.864, 5.201, -4.624], [4.862, 3.228, -4.729], [1.619, 0.002, -4.644], [1.621, 8.475, -4.663], [1.614, 5.215, -4.653], [1.611, 3.237, -4.715], [3.239, 7.846, -3.74], [3.239, 5.866, -3.74], [3.239, 2.62, -3.74], [3.239, 0.64, -3.74], [6.478, 7.846, -3.74], [6.478, 5.866, -3.74], [6.478, 2.62, -3.74], [6.478, 0.64, -3.74], [6.478, 0.008, -1.87], [6.478, 8.479, -1.87], [6.478, 5.233, -1.87], [6.478, 3.253, -1.87], [3.239, 0.008, -1.87], [3.239, 8.479, -1.87], [3.239, 5.233, -1.87], [3.239, 3.253, -1.87], [4.858, 7.846, -0.935], [4.858, 5.866, -0.935], [4.858, 2.62, -0.935], [4.858, 0.64, -0.935], [1.619, 7.846, -0.935], [1.619, 5.866, -0.935], [1.619, 2.62, -0.935], [1.619, 0.64, -0.935], [1.619, 0.008, 0.935], [1.619, 8.479, 0.935], [1.619, 5.233, 0.935], [1.619, 3.253, 0.935], [4.858, 0.008, 0.935], [4.858, 8.479, 0.935], [4.858, 5.233, 0.935], [4.858, 3.253, 0.935], [6.478, 7.846, 1.87], [6.478, 5.866, 1.87], [6.478, 2.62, 1.87], [6.478, 0.64, 1.87], [3.239, 7.846, 1.87], [3.239, 5.866, 1.87], [3.239, 2.62, 1.87], [3.239, 0.64, 1.87], [3.239, 0.008, 3.74], [3.239, 8.479, 3.74], [3.239, 5.233, 3.74], [3.239, 3.253, 3.74], [6.478, 0.008, 3.74], [6.478, 8.479, 3.74], [6.478, 5.233, 3.74], [6.478, 3.253, 3.74], [1.617, 7.826, 4.655], [1.621, 5.85, 4.715], [1.619, 2.632, 4.659], [1.618, 0.653, 4.632], [4.859, 7.835, 4.67], [4.861, 5.857, 4.711], [4.858, 2.624, 4.654], [4.858, 0.644, 4.642], [1.607, 10.422, 6.451], [4.85, 10.417, 6.469], [4.882, 5.222, 6.577], [1.634, 5.219, 6.584], [4.864, 3.248, 6.531], [1.618, 3.246, 6.543], [1.597, 8.44, 6.559], [4.853, 8.434, 6.59], [3.224, 0.617, 7.35], [6.472, 0.611, 7.364], [3.246, 2.595, 7.425], [-0.003, 2.59, 7.431], [3.209, 7.793, 7.462], [6.478, 7.79, 7.498], [3.264, 5.829, 7.568], [0.019, 5.826, 7.588], [3.176, 10.381, 9.16], [0.002, 10.348, 9.166], [3.261, 3.238, 9.303], [6.452, 3.248, 9.314], [3.3, 5.197, 9.432], [3.12, 8.404, 9.392], [0.064, 5.206, 9.465], [6.477, 8.373, 9.461], [4.832, 0.6, 9.957], [1.585, 0.692, 9.988], [1.608, 2.666, 10.156], [4.871, 2.591, 10.198], [4.767, 7.839, 10.198], [1.594, 7.651, 10.412], [4.924, 5.81, 10.474], [1.703, 5.667, 10.487], [4.844, 0.064, 11.765], [1.522, 0.204, 11.81], [5.046, 6.167, 11.991], [4.578, 2.83, 12.138], [1.738, 3.034, 12.122], [4.433, 7.605, 12.254], [1.965, 5.112, 12.452], [1.635, 7.749, 12.424], [3.134, 2.59, 12.621], [6.328, 5.858, 12.873], [3.068, 7.381, 13.156], [0.378, 7.318, 13.299], [4.871, 1.759, 13.367], [1.595, 9.054, 13.413], [4.773, 8.734, 13.401], [1.313, 2.241, 13.454], [3.208, 0.121, 13.456], [6.386, 0.105, 13.482], [4.658, 4.054, 13.851], [3.092, 5.527, 14.231], [6.298, 5.452, 14.369], [3.116, 1.855, 14.395], [6.397, 8.854, 14.438], [3.167, 8.967, 14.487], [6.352, 1.75, 14.501], [6.436, 3.576, 15.346], [3.122, 7.21, 15.402], [1.494, 5.401, 15.407], [3.009, 3.645, 15.429], [1.504, 1.818, 15.504], [4.732, 1.893, 15.512], [4.645, 5.569, 15.488], [6.356, 7.145, 15.506], [4.771, 8.936, 15.532], [1.532, 8.882, 15.537], [3.137, 0.169, 15.574], [6.37, 0.103, 15.603], [1.487, 3.673, 16.711], [1.503, 0.164, 16.815], [1.495, 7.136, 16.746], [4.716, 3.67, 16.708], [4.748, 0.166, 16.822], [4.742, 7.145, 16.749], [6.343, 3.67, 17.591], [6.362, 0.176, 17.726], [6.36, 7.144, 17.669], [3.107, 3.67, 17.626], [3.122, 0.18, 17.704], [3.116, 7.122, 17.631], [1.499, 5.406, 17.63], [1.486, 1.92, 17.69], [1.491, 8.877, 17.71], [4.732, 5.395, 17.641], [4.739, 1.923, 17.686], [4.743, 8.879, 17.712], [1.484, 3.676, 18.897], [1.508, 0.18, 18.939], [1.506, 7.124, 18.914], [4.736, 3.668, 18.9], [4.732, 0.183, 18.937], [4.728, 7.125, 18.914], [6.354, 5.396, 19.182], [6.352, 1.935, 19.202], [6.356, 8.87, 19.213], [3.116, 5.393, 19.179], [3.115, 1.928, 19.2], [3.116, 8.871, 19.209], [6.356, 3.67, 20.451], [6.353, 0.182, 20.435], [6.35, 7.127, 20.446], [3.109, 3.666, 20.45], [3.12, 0.178, 20.434], [3.119, 7.128, 20.45], [1.495, 5.395, 20.439], [1.496, 1.928, 20.434], [1.502, 8.88, 20.435], [4.735, 5.397, 20.443], [4.733, 1.92, 20.432], [4.733, 8.875, 20.434], [6.353, 5.398, 21.419], [6.353, 1.928, 21.398], [6.355, 8.878, 21.398], [3.116, 5.393, 21.416], [3.115, 1.927, 21.399], [3.117, 8.878, 21.407], [1.498, 5.402, 22.564], [1.496, 1.914, 22.564], [1.498, 8.874, 22.555], [4.732, 5.405, 22.586], [4.734, 1.913, 22.555], [4.733, 8.885, 22.557], [6.351, 3.651, 22.61], [6.358, 0.177, 22.6], [6.351, 7.125, 22.606], [3.117, 3.662, 22.613], [3.115, 0.184, 22.597], [3.117, 7.128, 22.604], [1.494, 3.652, 23.786], [1.499, 0.191, 23.769], [1.498, 7.134, 23.781], [4.731, 3.659, 23.814], [4.738, 0.183, 23.766], [4.731, 7.116, 23.802], [6.362, 3.643, 24.741], [6.36, 0.184, 24.724], [6.356, 7.137, 24.742], [3.101, 3.649, 24.755], [3.119, 0.194, 24.725], [3.109, 7.126, 24.747], [1.493, 5.379, 24.721], [1.501, 1.927, 24.756], [1.502, 8.896, 24.716], [4.729, 5.373, 24.793], [4.738, 1.912, 24.725], [4.736, 8.887, 24.72], [1.485, 3.656, 26.028], [1.502, 0.205, 25.968], [1.492, 7.137, 25.945], [4.74, 3.583, 26.001], [4.742, 0.205, 25.957], [4.732, 7.138, 25.944], [6.439, 5.415, 26.348], [6.354, 1.919, 26.277], [6.367, 8.9, 26.227], [2.994, 5.368, 26.361], [3.134, 1.887, 26.283], [3.117, 8.901, 26.256]]}}], "notes_on_the_results": {"notes": ["in cell 1 the two interfaces together hold much more O than the semiconductor's formula gives, as the search could add and remove atoms; a real contact with less O to draw on could have another barrier", "at electron barriers under 0.37 eV the Fermi level is inside r²SCAN's own conduction band, whose electrons may hold the barrier up", "in its cell the two crystals have mixed, so the interface isn't abrupt: the barrier there is that of the mixed layer found, and not of the contact's own crystal and face, and the interface energy includes the heat of that reaction, as far as this thin cell and short search let it go", "the search could add or remove atoms at the chemical potentials given, as if from a reservoir, and the interface energy includes what that gained; had the two crystals been their only source, with pure elements left over, the same cells would give −0.57 J/m², or less if those elements reacted in turn"]}, "run_times": ["structure search with the learned potential PET-MAD (282 atoms): 1,814 s on 16 vCPUs (AMD EPYC).", "r²SCAN relaxation in our DFT code (282 atoms): 413 s on 16 vCPUs (AMD EPYC).", "r²SCAN single point in our DFT code (282 atoms): 2,817 s on 16 vCPUs (AMD EPYC)."]}